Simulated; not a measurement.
{"formula": "Rh2S3", "space_group": "Pbcn", "property": "relaxed structure and ground state", "method": {"name": "vdW-DF-cx", "program": "VASP 6.6.1", "in_general": "The crystal is relaxed with density functional theory in VASP, a plane-wave PAW code, using vdW-DF-cx, a nonlocal van der Waals functional, with spin. DFT starts from a learned potential's guess (PET-MAD or PET-OMat) where that lies near the starting structure, and from the starting structure too where the guess goes far. A few collinear magnetic orders are tried wherever a moment survives, and the relaxation keeps the starting symmetry unless such an order lowers it. All this is at 0 K, for perfectly ordered crystals, without zero-point energy, spin–orbit coupling or a Hubbard U. VASP gives the energies, forces and stresses, and our own optimiser moves the atoms and the cell, with the stress corrected for the finite cutoff."}, "values": {"volume_Å3_per_atom": 15.49, "density_g_per_cm3": 6.48, "formation_energy_eV_per_atom": -0.577, "band_gap_eV": 0.24, "least_direct_gap_eV": 0.24, "magnetic_order": "none"}, "structure": {"cell": {"a": 8.455, "b": 5.985, "c": 6.122}, "sites": [["Rh", "8d", 0.1075, 0.2486, 0.0326], ["S", "4c", 0, 0.5469, 0.25], ["S", "8d", 0.1516, 0.1093, 0.3934]], "relaxed_in": "vdW-DF-cx", "starting_structure": "a measured one from the Crystallography Open Database", "before_relaxation": {"space_group": "Pbcn", "cell": {"a": 8.462, "b": 5.985, "c": 6.138}, "sites": [["Rh", "8d", 0.1065, 0.2483, 0.0338], ["S", "4c", 0, 0.5475, 0.25], ["S", "8d", 0.1518, 0.1094, 0.393]]}}, "measured": ["Measured at an unlisted temperature: a = 8.462 Å, b = 5.985 Å and c = 6.138 Å (Parthé et al., Acta Crystallographica, 1967; COD 9007492). The relaxed volume is 0.3% smaller. In the measured cell, the relaxed fractional coordinates put every atom within 0.02 Å of its measured place."], "notes_on_the_results": {"notes": ["Relaxed Rh₂S₃: space group Pbcn, 20 atoms in the primitive cell, 15.49 Å³ per atom, 6.48 g/cm³", "Neighbours: Rh has 6 S at 2.31 to 2.40 Å [RhS₆ octahedron, angles 79 to 109°]. S1 has 4 Rh (2 at 2.31 and 2 at 2.40 Å). S2 has 4 Rh (1 at 2.34, 1 at 2.37 and 2 at 2.39 Å). The shortest Rh–Rh distance is 3.22 Å.", "Formation energy: −0.577 eV per atom, from fcc Rh (space group Fm-3m) and orthorhombic S₈ (space group Fddd).", "Magnetism: no moments survive from a start with parallel spins.", "Band gap (vdW-DF-cx): 0.24 eV, direct, at Γ. The conduction bands are as low at a point near k = (0, 0.14, 0), to within 0.01 eV. Here k is in the reciprocal axes of the conventional cell."]}, "run_times": {"this_calculation": ["VASP, vdW-DF-cx single point, 3 runs (20 atoms): from 79 s (64 k-points) to 1.8 min (72 k-points) on 32 vCPUs (AMD EPYC), summing to 4.5 min.", "The learned potential PET-OMat, finite-difference Hessian to precondition DFT's relaxation (20 atoms): 10 s on 4 vCPUs (Intel Xeon).", "VASP, vdW-DF-cx relaxation (20 atoms, 36 k-points, 4 steps): 4.1 min on 32 vCPUs (AMD EPYC).", "VASP, vdW-DF-cx single point with band energies (20 atoms, 72 k-points, bands at 118 k-points): 4.8 min on 32 vCPUs (AMD EPYC).", "Together these used 7.1 vCPU-hours."]}}